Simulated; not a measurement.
{"formula": "PrP5", "space_group": "P2_1/m", "property": "electronic permittivity and Born charges", "method": {"name": "HSE06 perturbation theory, with the ions held, on the structure from r²SCAN", "program": "our DFT code", "known_error": "In our tests of HSE06 on 19 crystals without moments, the electronic permittivity was typically 2% from the measured one, and at worst 35% too low, but no tested crystal had 4f in the core."}, "notes": ["The structure's stability wasn't tested in HSE06.", "The remaining notes are on the crystal's structure and ground state.", "Pr is calculated as trivalent, with its 4f electrons held in the core, so their moment and levels are left out. Its PAW file is pslibrary's, regenerated with an added f projector that was set by agreement with VASP."], "caution": "Some of these results are doubtful; see the notes after them.", "values": {"electronic_permittivity": null, "refractive_index": null, "principal_refractive_indices": null, "birefringence": null, "reflectance_below_the_gap": null, "electronic_polarisability_Å3_per_formula_unit": null, "electronic_permittivity_tensor": null, "born_charges_e": null}, "structure": {"cell": {"a": 5.089, "b": 9.616, "c": 5.498, "beta": 102.16}, "sites": [["Pr", "2e", 0.0092, 0.25, 0.3495], ["P", "2e", 0.2954, 0.25, 0.9026], ["P", "4f", 0.2964, 0.5305, 0.4009], ["P", "4f", 0.3862, 0.5897, 0.0489]], "relaxed_in": "r²SCAN", "starting_structure": "a calculated one from the Materials Project"}, "ground_state": {"method": "r²SCAN", "program": "our DFT code", "energy_above_hull_meV_per_atom": 0, "magnetic_order_without_4f_moments": "none"}, "notes_on_the_results": {"notes": ["The numbers that follow are only as calculated, and are too unsure to count as results. The response to a field didn't converge with the k-points of our usual mesh, and no finer one was run.", "Electronic permittivity ε∞, with the ions held: 9.82 along b, and from 9.17 to 10.27 in the plane of a and c, with a mean of 9.75. Well below the gap and above the vibrations, the mean gives a refractive index of 3.123, and the birefringence is 0.175.", "Born charges in e, as means over directions: Pr +2.99 (principal values +2.44, +2.87 and +3.66), P1 −1.15 (principal values −1.56, −0.95 and −0.93), P2 −1.20 (principal values −1.60, −1.53 and −0.47), P3 +0.27 (principal values −0.87, +0.63 and +1.06).", "Where the gap without exact exchange is narrow or closed, as it is here, HSE06's electronic permittivity can be far off.", "The remaining notes are on the crystal's structure and ground state.", "In r²SCAN, a gap as narrow as this crystal's is often half the real one, or less."]}, "run_times": {"this_property": ["Our DFT code, HSE06 single point (12 atoms, 40 k-points): 63 s on 16 vCPUs (Intel Xeon 6975P-C).", "Our DFT code, HSE06 DFPT permittivity and Born charges with their ground state (12 atoms, 40 k-points): 9.9 min on 32 vCPUs (AMD EPYC).", "Our DFT code, r²SCAN DFPT permittivity and Born charges with their ground state, 2 runs (12 atoms): 96 s (40 k-points) and 5.6 min (84 k-points, 128-point k-mesh for the field's response in a reduced basis, 1,536-point k-mesh for the sum of the electric susceptibility) on 4 vCPUs.", "Together these used 6.0 vCPU-hours."]}}